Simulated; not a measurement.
{"formula": "Cs2Zn(SO4)2·6H2O", "space_group": "P2_1/c", "property": "orbital make-up of the electronic states", "method": {"name": "r²SCAN, with Löwdin's projections of the states", "program": "our DFT code", "known_error": "In our tests on 61 crystals, our DFT code and VASP agreed within 0.05 eV on a centre and 1 point on a share nine times in ten, but another choice of orbitals often changes a share by 10 to 60% of itself, and typically moves a centre by 0.1 eV, or by 0.3 for an early metal's d and 0.7 for a metal's p."}, "notes": ["Our DFT code projects the states on free atoms' orbitals, made orthogonal by Löwdin's method, and our own script averages over energy, so counts and shares are approximate.", "A shell's centre is the mean energy of the middle 80% of its filled states, over all its element's atoms, and its marks are the means around their 10% and 90% points. Its count includes its share of the bonds, so a formally empty shell has one too.", "What a shell has below the lowest energy that is counted, as in the 2s bands of N, O and F, is left out, so its count can be short.", "In our tests against measurement (in arXiv:1505.05245 and arXiv:2007.11150), r²SCAN put the d states of Zn and Cd 1.6 to 3.2 eV too high.", "Energies are from the valence-band top, and states are counted down to −12 eV, or −17 for Cs 5p and Zn 3d. A shell may have gaps between its marks, so its centre is a mean and needn't be a level. Weight in a distant band can pull a mark far out, and the centre too.", "The shares of the highest filled and the lowest empty state are means over any states that are degenerate with them. Those within 0.3 eV can differ, since a flatter band nearby can outweigh that state.", "The empty d shell of Cs isn't projected on, so the other atoms' shares take in part of that weight.", "These states are calculated without spin–orbit coupling, which would split Cs 5p.", "The remaining notes are on the crystal's structure and ground state.", "The gap in r²SCAN is typically 20 to 30% too narrow, by our tests."], "caution": "Some of these results are doubtful; see the notes after them.", "values": {"filled_shells": {"Cs 5p": {"electrons_per_atom": 6.0, "centre_eV": -5.73, "lower_mark_eV": -6.1, "upper_mark_eV": -4.7}, "Zn 3d": {"electrons_per_atom": 10.0, "centre_eV": -3.44, "lower_mark_eV": -5.0, "upper_mark_eV": -1.3}, "H 1s": {"electrons_per_atom": 0.4, "centre_eV": -6.98, "lower_mark_eV": -8.2, "upper_mark_eV": -4.2}, "S 3p": {"electrons_per_atom": 1.2, "centre_eV": -5.59, "lower_mark_eV": -7.0, "upper_mark_eV": -3.7}, "O 2p": {"electrons_per_atom": 5.0, "centre_eV": -3.02, "lower_mark_eV": -7.0, "upper_mark_eV": -0.2}}, "shares_within_0.3_eV_of_the_valence_band_top_percent": {"O 2p": 97, "Zn 3d": 1, "the rest": 1}, "shares_within_0.3_eV_of_the_conduction_band_bottom_percent": {"H 1s": 15, "O 2p": 3, "the rest": 82}, "shares_of_the_highest_filled_state_percent": {"O 2p": 98, "the rest": 2}, "shares_of_the_lowest_empty_state_percent": {"H 1s": 15, "O 2p": 1, "the rest": 84}}, "structure": {"cell": {"a": 6.37, "b": 12.784, "c": 9.281, "beta": 106.84}, "sites": [["Cs", "4e", 0.355, 0.1449, 0.6291], ["Zn", "2a", 0, 0, 0], ["H", "4e", 0.0163, 0.6826, 0.6529], ["H", "4e", 0.0741, 0.5962, 0.7773], ["H", "4e", 0.0875, 0.1294, 0.2354], ["H", "4e", 0.3176, 0.0991, 0.2092], ["H", "4e", 0.3083, 0.6392, 0.5235], ["H", "4e", 0.3329, 0.5603, 0.4026], ["S", "4e", 0.2588, 0.6455, 0.1047], ["O", "4e", 0.0105, 0.1089, 0.8278], ["O", "4e", 0.0579, 0.6817, 0.1413], ["O", "4e", 0.1615, 0.1127, 0.1593], ["O", "4e", 0.1995, 0.5788, 0.9689], ["O", "4e", 0.294, 0.5644, 0.4972], ["O", "4e", 0.3865, 0.7373, 0.0811], ["O", "4e", 0.3972, 0.5833, 0.2331]], "relaxed_in": "r²SCAN", "starting_structure": "a measured one from the Crystallography Open Database"}, "ground_state": {"method": "r²SCAN", "program": "our DFT code", "energy_above_hull_meV_per_atom": 0, "magnetic_order": "none"}, "notes_on_the_results": {"notes": ["The highest energy at which Cs 5p holds most of the states is −5.69 eV, with no empty range between that and the next filled states.", "The rest of the states lies in shells that aren't named, such as most elements' outer s, or in no orbital, as between the atoms. At the conduction-band bottom it is so large that the named shells are a poor description. Most metals' empty p shells aren't projected on, so their neighbours' counts and shares take in part of that weight."]}, "run_times": {"this_property": ["Our DFT code, r²SCAN single point with density of states (62 atoms, 36 k-points, 315-point k-mesh for the density of states): 2.4 min on 16 vCPUs (AMD EPYC)."]}}